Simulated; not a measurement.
{"formula": "Li2PbSiSeS3", "space_group": "Cm", "property": "Bader charges", "method": {"name": "r²SCAN, with Bader's analysis of the density", "program": "our DFT code", "known_error": "In our tests on over 100 crystals, our DFT code's and VASP's mean charges of an element differed by 0.01 e in the median, and by about 0.3 e at most, in perchlorates, where our DFT code's match a calculation with all the electrons."}, "notes": ["A Bader charge is not an oxidation state: in a salt it's usually smaller, and in an alloy it also counts how the atoms share the space.", "Our own script averages the atoms' charges, and gives any maximum of the density on a bond between two like atoms of a non-metal or metalloid to those atoms.", "The values leave out spin–orbit coupling.", "The remaining notes are on the crystal's structure and ground state.", "The gap in r²SCAN is typically 20 to 30% too narrow, by our tests.", "With spin–orbit coupling a gap in r²SCAN is usually too narrow, so it needn't be nearer the real one than the gap without."], "values": {"mean_charges_e": {"Li": 0.89, "Pb": 1.12, "Si": 2.61, "Se": -1.27, "S": -1.41}, "mean_basin_volumes_Å3": {"Li": 3.9, "Pb": 25.2, "Si": 6.1, "Se": 35.4, "S": 31.7}}, "structure": {"cell": {"a": 7.922, "b": 9.161, "c": 6.066, "beta": 129.62}, "sites": [["Li", "4b", 0, 0.2417, 0], ["Pb", "2a", 0.5013, 0, 0.521], ["Si", "2a", 0.9707, 0, 0.4809], ["Se", "2a", 0.3316, 0, 0.8786], ["S", "2a", 0.9397, 0, 0.1056], ["S", "4b", 0.3229, 0.3094, 0.4926]], "relaxed_in": "r²SCAN", "starting_structure": "a calculated one from the Open Quantum Materials Database"}, "ground_state": {"method": "r²SCAN", "program": "our DFT code", "energy_above_hull_meV_per_atom": 24, "magnetic_order": "none"}, "run_times": {"this_property": ["Our DFT code, r²SCAN single point with Bader charges (8 atoms, 6×6×6 k-mesh): 36 s on 4 vCPUs (Intel Xeon)."]}}